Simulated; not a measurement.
{"series": "Core levels of the products of the adsorption of Hacac on monoclinic HfO₂(001)", "what_changes": "how the surface is ended", "about": "These values are gathered from the members' own records, and the series may have further members that aren't given here. A pair of members is compared in the methods that have both. The methods disagree on it if two put it in opposite orders, each by more than any stated margin, and it's otherwise too close to tell if one is within that margin. Signs are counted likewise. A percentage is null where the mean size is within the margin. Agreement between methods doesn't show that they're right.", "quantities": [{"quantity": "O 1s binding energy from the clean face's vacuum level, in eV", "methods_and_checks": ["Plane-wave PAW DFT in VASP 6.6.1, as the difference of total energies with and without a core hole, corrected on a surface for the hole's periodic images. Each functional takes the same structure, which r²SCAN+rVV10 in our DFT code relaxed, mostly from a learned potential's proposal. Each element's binding energies are tied to one measured line, so the functionals' agreement on their size shows little, and it's their changes between members that test them. The runs have a frozen core, and on our test molecules r²SCAN's 2p shifts of Al, Si, P and S were on average 6 to 7% larger than all-electron PySCF's, by up to 0.6 eV, and some metals' were off by as large a share or more. A small shift whose initial- and final-state parts nearly cancel can be off by a larger one. A member with unlike atoms of an element gives the sort that its note names. Unless the quantity names an element, that atom can be of another element from one member to the next, as the one that binds comes first. Outside metals each face has its own zero, its vacuum level, so a change of binding energy between faces includes that of their potentials, and spectra wouldn't show it as it stands. Members can differ in their site and coverage, and their own records have the known errors."], "members": [{"member": "bare monoclinic HfO₂(001)", "note": "1s of O in C5H7O2, bonded to C, and to 2 Hf of the surface; its sort is unchecked against measurements", "r²SCAN": 538.25, "HSE06": 538.24, "PBEsol": 538.31}, {"member": "aminated monoclinic HfO₂(001), with 3.8 bridging NH₂ and 3.8 bridging OH per nm²", "note": "1s of O in C5H7O2, bonded to C, and to 2 Hf of the surface; its sort is unchecked against measurements", "r²SCAN": 536.65, "HSE06": 536.61, "PBEsol": 536.65}, {"member": "hydroxylated monoclinic HfO₂(001), with 7.6 bridging OH per nm²", "note": "1s of O in C5H7O2, bonded to C, and to Hf of the surface; its sort is unchecked against measurements", "r²SCAN": 536.41, "HSE06": 536.36, "PBEsol": 536.47}], "agreement": {"margin": 0.1, "all methods": {"on_each_member's_sign": {"agree": 3, "disagree": 0}, "on_each_pair's_order": {"agree": 3, "disagree": 0}}, "HSE06 against r²SCAN": {"on_each_member's_sign": {"agree": 3, "disagree": 0}, "on_each_pair's_order": {"agree": 3, "disagree": 0}, "mean_difference": -0.0333, "mean_absolute_difference_as_percent_of_the_mean_size": 0.0, "mean_absolute_difference_in_changes_between_members_as_percent_of_their_mean_size": 2.2}, "PBEsol against r²SCAN": {"on_each_member's_sign": {"agree": 3, "disagree": 0}, "on_each_pair's_order": {"agree": 3, "disagree": 0}, "mean_difference": 0.04, "mean_absolute_difference_as_percent_of_the_mean_size": 0.0, "mean_absolute_difference_in_changes_between_members_as_percent_of_their_mean_size": 3.3}}}, {"quantity": "shift from free Hacac's O bonded to C, in eV", "methods_and_checks": ["Plane-wave PAW DFT in VASP 6.6.1, as the difference of total energies with and without a core hole, corrected on a surface for the hole's periodic images. Each functional takes the same structure, which r²SCAN+rVV10 in our DFT code relaxed, mostly from a learned potential's proposal. Each element's binding energies are tied to one measured line, so the functionals' agreement on their size shows little, and it's their changes between members that test them. The runs have a frozen core, and on our test molecules r²SCAN's 2p shifts of Al, Si, P and S were on average 6 to 7% larger than all-electron PySCF's, by up to 0.6 eV, and some metals' were off by as large a share or more. A small shift whose initial- and final-state parts nearly cancel can be off by a larger one. A member with unlike atoms of an element gives the sort that its note names. Unless the quantity names an element, that atom can be of another element from one member to the next, as the one that binds comes first. Outside metals each face has its own zero, its vacuum level, so a change of binding energy between faces includes that of their potentials, and spectra wouldn't show it as it stands. Members can differ in their site and coverage, and their own records have the known errors."], "members": [{"member": "bare monoclinic HfO₂(001)", "note": "1s of O in C5H7O2, bonded to C, and to 2 Hf of the surface; counted from free Hacac's O bonded to C; its sort is unchecked against measurements", "r²SCAN": 1.04, "HSE06": 1.05, "PBEsol": 0.98}, {"member": "aminated monoclinic HfO₂(001), with 3.8 bridging NH₂ and 3.8 bridging OH per nm²", "note": "1s of O in C5H7O2, bonded to C, and to 2 Hf of the surface; counted from free Hacac's O bonded to C; its sort is unchecked against measurements", "r²SCAN": -0.57, "HSE06": -0.58, "PBEsol": -0.68}, {"member": "hydroxylated monoclinic HfO₂(001), with 7.6 bridging OH per nm²", "note": "1s of O in C5H7O2, bonded to C, and to Hf of the surface; counted from free Hacac's O bonded to C; its sort is unchecked against measurements", "r²SCAN": -0.8, "HSE06": -0.83, "PBEsol": -0.86}], "agreement": {"margin": 0.1, "all methods": {"on_each_member's_sign": {"agree": 3, "disagree": 0}, "on_each_pair's_order": {"agree": 3, "disagree": 0}}, "HSE06 against r²SCAN": {"on_each_member's_sign": {"agree": 3, "disagree": 0}, "on_each_pair's_order": {"agree": 3, "disagree": 0}, "mean_difference": -0.01, "mean_absolute_difference_as_percent_of_the_mean_size": 2.1, "mean_absolute_difference_in_changes_between_members_as_percent_of_their_mean_size": 2.2}, "PBEsol against r²SCAN": {"on_each_member's_sign": {"agree": 3, "disagree": 0}, "on_each_pair's_order": {"agree": 3, "disagree": 0}, "mean_difference": -0.0767, "mean_absolute_difference_as_percent_of_the_mean_size": 9.5, "mean_absolute_difference_in_changes_between_members_as_percent_of_their_mean_size": 2.7}}}, {"quantity": "C 1s binding energy from the clean face's vacuum level, in eV", "methods_and_checks": ["Plane-wave PAW DFT in VASP 6.6.1, as the difference of total energies with and without a core hole, corrected on a surface for the hole's periodic images. Each functional takes the same structure, which r²SCAN+rVV10 in our DFT code relaxed, mostly from a learned potential's proposal. Each element's binding energies are tied to one measured line, so the functionals' agreement on their size shows little, and it's their changes between members that test them. The runs have a frozen core, and on our test molecules r²SCAN's 2p shifts of Al, Si, P and S were on average 6 to 7% larger than all-electron PySCF's, by up to 0.6 eV, and some metals' were off by as large a share or more. A small shift whose initial- and final-state parts nearly cancel can be off by a larger one. A member with unlike atoms of an element gives the sort that its note names. Unless the quantity names an element, that atom can be of another element from one member to the next, as the one that binds comes first. Outside metals each face has its own zero, its vacuum level, so a change of binding energy between faces includes that of their potentials, and spectra wouldn't show it as it stands. Members can differ in their site and coverage, and their own records have the known errors."], "members": [{"member": "bare monoclinic HfO₂(001)", "note": "1s of C in C5H7O2, bonded to O and 2 C; its own record has a doubt; its sort is unchecked against measurements. Its energy was slow to settle, probably as electrons drifted into a level that the hole pulls down, so every functional's value may include some or all of that transfer.", "HSE06": 293.4, "PBEsol": 293.04}, {"member": "aminated monoclinic HfO₂(001), with 3.8 bridging NH₂ and 3.8 bridging OH per nm²", "note": "1s of C in C5H7O2, bonded to O and 2 C; its own record has a doubt; its sort is unchecked against measurements. Its energy was slow to settle, probably as electrons drifted into a level that the hole pulls down, so every functional's value may include some or all of that transfer.", "HSE06": 292.12, "PBEsol": 291.75}, {"member": "hydroxylated monoclinic HfO₂(001), with 7.6 bridging OH per nm²", "note": "1s of C in C5H7O2, bonded to O and 2 C; its sort is unchecked against measurements", "r²SCAN": 291.86, "HSE06": 292.09, "PBEsol": 291.79}]}, {"quantity": "shift from free Hacac's C bonded to O and 2 C, in eV", "methods_and_checks": ["Plane-wave PAW DFT in VASP 6.6.1, as the difference of total energies with and without a core hole, corrected on a surface for the hole's periodic images. Each functional takes the same structure, which r²SCAN+rVV10 in our DFT code relaxed, mostly from a learned potential's proposal. Each element's binding energies are tied to one measured line, so the functionals' agreement on their size shows little, and it's their changes between members that test them. The runs have a frozen core, and on our test molecules r²SCAN's 2p shifts of Al, Si, P and S were on average 6 to 7% larger than all-electron PySCF's, by up to 0.6 eV, and some metals' were off by as large a share or more. A small shift whose initial- and final-state parts nearly cancel can be off by a larger one. A member with unlike atoms of an element gives the sort that its note names. Unless the quantity names an element, that atom can be of another element from one member to the next, as the one that binds comes first. Outside metals each face has its own zero, its vacuum level, so a change of binding energy between faces includes that of their potentials, and spectra wouldn't show it as it stands. Members can differ in their site and coverage, and their own records have the known errors."], "members": [{"member": "bare monoclinic HfO₂(001)", "note": "1s of C in C5H7O2, bonded to O and 2 C; counted from free Hacac's C bonded to O and 2 C (the mean of 2 such atoms, at 292.87 eV in r²SCAN); its own record has a doubt; its sort is unchecked against measurements. Its energy was slow to settle, probably as electrons drifted into a level that the hole pulls down, so every functional's value may include some or all of that transfer.", "HSE06": 0.35, "PBEsol": 0.19}, {"member": "aminated monoclinic HfO₂(001), with 3.8 bridging NH₂ and 3.8 bridging OH per nm²", "note": "1s of C in C5H7O2, bonded to O and 2 C; counted from free Hacac's C bonded to O and 2 C (the mean of 2 such atoms, at 292.87 eV in r²SCAN); its own record has a doubt; its sort is unchecked against measurements. Its energy was slow to settle, probably as electrons drifted into a level that the hole pulls down, so every functional's value may include some or all of that transfer.", "HSE06": -0.93, "PBEsol": -1.1}, {"member": "hydroxylated monoclinic HfO₂(001), with 7.6 bridging OH per nm²", "note": "1s of C in C5H7O2, bonded to O and 2 C; counted from free Hacac's C bonded to O and 2 C (the mean of 2 such atoms, at 292.87 eV in r²SCAN); its sort is unchecked against measurements", "r²SCAN": -1.0, "HSE06": -0.96, "PBEsol": -1.06}]}, {"quantity": "shift from free Hacac's C bonded to 3 H and C, in eV", "methods_and_checks": ["Plane-wave PAW DFT in VASP 6.6.1, as the difference of total energies with and without a core hole, corrected on a surface for the hole's periodic images. Each functional takes the same structure, which r²SCAN+rVV10 in our DFT code relaxed, mostly from a learned potential's proposal. Each element's binding energies are tied to one measured line, so the functionals' agreement on their size shows little, and it's their changes between members that test them. The runs have a frozen core, and on our test molecules r²SCAN's 2p shifts of Al, Si, P and S were on average 6 to 7% larger than all-electron PySCF's, by up to 0.6 eV, and some metals' were off by as large a share or more. A small shift whose initial- and final-state parts nearly cancel can be off by a larger one. A member with unlike atoms of an element gives the sort that its note names. Unless the quantity names an element, that atom can be of another element from one member to the next, as the one that binds comes first. Outside metals each face has its own zero, its vacuum level, so a change of binding energy between faces includes that of their potentials, and spectra wouldn't show it as it stands. Members can differ in their site and coverage, and their own records have the known errors."], "members": [{"member": "bare monoclinic HfO₂(001)", "note": "1s of C in C5H7O2, bonded to 3 H and C; counted from free Hacac's C bonded to 3 H and C (the mean of 2 such atoms, at 291.05 eV in r²SCAN, which lie from 290.88 to 291.21); its sort is unchecked against measurements", "HSE06": -0.08, "PBEsol": -0.13}, {"member": "aminated monoclinic HfO₂(001), with 3.8 bridging NH₂ and 3.8 bridging OH per nm²", "note": "1s of C in C5H7O2, bonded to 3 H and C; counted from free Hacac's C bonded to 3 H and C (the mean of 2 such atoms, at 291.05 eV in r²SCAN, which lie from 290.88 to 291.21); its sort is unchecked against measurements", "PBEsol": -1.11}, {"member": "hydroxylated monoclinic HfO₂(001), with 7.6 bridging OH per nm²", "note": "1s of C in C5H7O2, bonded to 3 H and C; counted from free Hacac's C bonded to 3 H and C (the mean of 2 such atoms, at 291.05 eV in r²SCAN, which lie from 290.88 to 291.21); its sort is unchecked against measurements", "r²SCAN": -1.18, "HSE06": -1.16, "PBEsol": -1.22}]}, {"quantity": "shift from free Hacac's C bonded to H and 2 C, in eV", "methods_and_checks": ["Plane-wave PAW DFT in VASP 6.6.1, as the difference of total energies with and without a core hole, corrected on a surface for the hole's periodic images. Each functional takes the same structure, which r²SCAN+rVV10 in our DFT code relaxed, mostly from a learned potential's proposal. Each element's binding energies are tied to one measured line, so the functionals' agreement on their size shows little, and it's their changes between members that test them. The runs have a frozen core, and on our test molecules r²SCAN's 2p shifts of Al, Si, P and S were on average 6 to 7% larger than all-electron PySCF's, by up to 0.6 eV, and some metals' were off by as large a share or more. A small shift whose initial- and final-state parts nearly cancel can be off by a larger one. A member with unlike atoms of an element gives the sort that its note names. Unless the quantity names an element, that atom can be of another element from one member to the next, as the one that binds comes first. Outside metals each face has its own zero, its vacuum level, so a change of binding energy between faces includes that of their potentials, and spectra wouldn't show it as it stands. Members can differ in their site and coverage, and their own records have the known errors."], "members": [{"member": "bare monoclinic HfO₂(001)", "note": "1s of C in C5H7O2, bonded to H and 2 C; counted from free Hacac's C bonded to H and 2 C; its sort is unchecked against measurements", "r²SCAN": 0.39, "HSE06": 0.42, "PBEsol": 0.33}, {"member": "aminated monoclinic HfO₂(001), with 3.8 bridging NH₂ and 3.8 bridging OH per nm²", "note": "1s of C in C5H7O2, bonded to H and 2 C; counted from free Hacac's C bonded to H and 2 C; its sort is unchecked against measurements", "r²SCAN": -0.81, "HSE06": -0.77, "PBEsol": -0.9}, {"member": "hydroxylated monoclinic HfO₂(001), with 7.6 bridging OH per nm²", "note": "1s of C in C5H7O2, bonded to H and 2 C; counted from free Hacac's C bonded to H and 2 C; its sort is unchecked against measurements", "r²SCAN": -1.08, "HSE06": -1.07, "PBEsol": -1.11}], "agreement": {"margin": 0.1, "all methods": {"on_each_member's_sign": {"agree": 3, "disagree": 0}, "on_each_pair's_order": {"agree": 3, "disagree": 0}}, "HSE06 against r²SCAN": {"on_each_member's_sign": {"agree": 3, "disagree": 0}, "on_each_pair's_order": {"agree": 3, "disagree": 0}, "mean_difference": 0.0267, "mean_absolute_difference_as_percent_of_the_mean_size": 3.5, "mean_absolute_difference_in_changes_between_members_as_percent_of_their_mean_size": 2.0}, "PBEsol against r²SCAN": {"on_each_member's_sign": {"agree": 3, "disagree": 0}, "on_each_pair's_order": {"agree": 3, "disagree": 0}, "mean_difference": -0.06, "mean_absolute_difference_as_percent_of_the_mean_size": 7.9, "mean_absolute_difference_in_changes_between_members_as_percent_of_their_mean_size": 4.1}}}, {"quantity": "shift from the substrate's own line, of a surface atom that the species has changed, in eV", "methods_and_checks": ["Plane-wave PAW DFT in VASP 6.6.1, as the difference of total energies with and without a core hole, corrected on a surface for the hole's periodic images. Each functional takes the same structure, which r²SCAN+rVV10 in our DFT code relaxed, mostly from a learned potential's proposal. Each element's binding energies are tied to one measured line, so the functionals' agreement on their size shows little, and it's their changes between members that test them. The runs have a frozen core, and on our test molecules r²SCAN's 2p shifts of Al, Si, P and S were on average 6 to 7% larger than all-electron PySCF's, by up to 0.6 eV, and some metals' were off by as large a share or more. A small shift whose initial- and final-state parts nearly cancel can be off by a larger one. A member with unlike atoms of an element gives the sort that its note names. Unless the quantity names an element, that atom can be of another element from one member to the next, as the one that binds comes first. Outside metals each face has its own zero, its vacuum level, so a change of binding energy between faces includes that of their potentials, and spectra wouldn't show it as it stands. Members can differ in their site and coverage, and their own records have the known errors."], "members": [{"member": "bare monoclinic HfO₂(001)", "note": "4f7/2 of surface Hf bonded to 4 O, and to 2 O of the species; its sort is unchecked against measurements", "r²SCAN": -0.01, "HSE06": 0.0, "PBEsol": 0.01}, {"member": "aminated monoclinic HfO₂(001), with 3.8 bridging NH₂ and 3.8 bridging OH per nm²", "note": "4f7/2 of surface Hf bonded to 5 O and N, and to O of the species; its sort is unchecked against measurements"}, {"member": "hydroxylated monoclinic HfO₂(001), with 7.6 bridging OH per nm²", "note": "4f7/2 of surface Hf bonded to 6 O, and to O of the species; its sort is unchecked against measurements", "r²SCAN": 0.32, "HSE06": 0.37, "PBEsol": 0.28}]}]}